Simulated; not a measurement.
{"formula": "KInPu2Cl8", "space_group": "P2/m", "property": "band gap", "method": {"name": "HSE06, without phonons or spin–orbit coupling", "program": "dft", "known_error": "We have no test on such magnets, and in our tests on four magnetic dioxides of actinides HSE06 missed the measured gap by 0.3 eV on average."}, "notes": ["The least direct gap is taken within one spin.", "Spin–orbit coupling, which is left out, splits a partly filled f shell, and may change this gap markedly.", "Coordinates of k are in the reciprocal axes of the conventional cell.", "The remaining notes are on the crystal's structure and ground state.", "A partly filled 5f shell has several states in r²SCAN, and a calculation can end in one that is up to 0.1 eV per atom above the lowest, with another gap and another ranking of the magnetic orders.", "r²SCAN puts the filled 5f levels of plutonium too high and the empty ones too low, so the real gap may be much wider than r²SCAN's, as it was by 1.5 to 2 eV in our tests of three dioxides.", "r²SCAN+rVV10 can choose the wrong magnetic order, or give one to a crystal that really has none."], "caution": "Some of these results are doubtful; see the notes after them.", "values": {"band_gap_eV": 2.27, "gap_type": "indirect", "valence_top_at": "zone-boundary point k = (0, 0.5, 0.5)", "conduction_bottom_at": "zone-boundary point k = (0.5, 0, −0.5)", "least_direct_gap_eV": 2.35, "least_direct_gap_at": "zone-boundary point k = (0, 0, 0.5)", "band_gap_with_spin_orbit_eV": null}, "structure": {"cell": {"a": 4.742, "b": 9.535, "c": 7.364, "beta": 91.02}, "sites": [["K", "1a", 0, 0, 0], ["In", "1b", 0, 0.5, 0], ["Pu", "2l", 0.5, 0.2494, 0.5], ["Cl", "2m", 0.4928, 0, 0.72], ["Cl", "2n", 0.4924, 0.5, 0.7169], ["Cl", "4o", 0.0021, 0.2488, 0.2803]], "relaxed_in": "r²SCAN+rVV10", "starting_structure": "a calculated one from the Alexandria database"}, "ground_state": {"method": "r²SCAN+rVV10", "program": "dft", "energy_above_hull_meV_per_atom": 49, "band_gap_eV": 0.67, "band_gap_with_spin_orbit_eV": 0.65, "magnetic_order": "ferromagnetic", "kind_of_order_is_decided_in_this_method": false}, "notes_on_the_results": {"notes": ["Both edges belong to the majority spin.", "HSE06's state is the lower of two that were found with the d or f orbitals filled differently, by 3 meV per atom.", "HSE06 with spin–orbit coupling isn't set up here for magnets. The change that the coupling makes in r²SCAN+rVV10 would leave a gap of 2.25 eV, but what it does to this partly filled shell there needn't hold in HSE06.", "The remaining notes are on the crystal's structure and ground state.", "The crystal's relaxation moved far from the starting structure.", "The ground state's moments on plutonium are the spins alone, without the orbital moments that spin–orbit coupling brings. The real moments on plutonium, and their order, may be quite different, or they may vanish.", "The magnetic order is undecided, since the states that were compared may fill their orbitals differently."]}, "run_times": {"this_property": ["HSE06 single point with band energies, 2 runs (12 atoms, 24 k-points, bands at 5 k-points, spin-polarised): 5.8 to 5.9 min each on 16 vCPUs (Intel Xeon).", "PBEsol+U single point, 2 runs (12 atoms, 12 k-points, spin-polarised): 17 s to 1.8 min each on 4 vCPUs (Intel Xeon).", "PBEsol+U search for the lowest filling of the orbitals (12 atoms, 12 k-points, spin-polarised, light settings): 3.0 min on 4 vCPUs (Intel Xeon).", "Together these used 3.5 vCPU-hours."]}}